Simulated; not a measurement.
{"formula": "Li6Mg3Tl", "space_group": "P2_1/m", "property": "electric field gradients and quadrupole couplings", "method": {"name": "r²SCAN", "program": "dft", "known_error": "In our tests on 74 crystals, 83 quadrupole couplings of various elements lay typically 10% from the measured ones, and within 25% four times in five, though small ones can be far off."}, "notes": ["The gradients are for atoms at rest. Vzz is the tensor's principal value of largest size. A coupling is the size of eQVzz/h, for the isotope's tabulated quadrupole moment Q (Stone, IAEA, INDC(NDS)-0833, 2021). A site's number counts its element's sites in the structure's order.", "Spin–orbit coupling is left out, which can move the gradients at and beside Tl. In our tests it moved some heavy elements' by next to nothing, and Bi's in Bi₂Se₃ by over half.", "We haven't compared a gradient at Tl with measurement, so the known error doesn't cover it."], "caution": "Some of these results are doubtful; see the notes after them.", "structure": {"cell": {"a": 8.312, "b": 4.81, "c": 10.286, "beta": 106.01}, "sites": [["Li", "2e", 0.0435, 0.25, 0.4005], ["Li", "2e", 0.1439, 0.25, 0.7002], ["Li", "2e", 0.2282, 0.25, 0.9953], ["Li", "2e", 0.4435, 0.25, 0.6071], ["Li", "2e", 0.6565, 0.25, 0.204], ["Li", "2e", 0.8629, 0.25, 0.8191], ["Mg", "2e", 0.3469, 0.25, 0.2986], ["Mg", "2e", 0.5537, 0.25, 0.9072], ["Mg", "2e", 0.7399, 0.25, 0.5099], ["Tl", "2e", 0.9475, 0.25, 0.1149]], "relaxed_in": "r²SCAN", "starting_structure": "a calculated one from the Alexandria database"}, "values": {"sites": {"Li1": {"Vzz_1e21_V_per_m2": -0.02}, "Li2": {"Vzz_1e21_V_per_m2": -0.01}, "Li3": {"Vzz_1e21_V_per_m2": 0.03}, "Li4": {"Vzz_1e21_V_per_m2": -0.03}, "Li5": {"Vzz_1e21_V_per_m2": -0.03}, "Li6": {"Vzz_1e21_V_per_m2": 0.04}, "Mg1": {"Vzz_1e21_V_per_m2": 0.17, "asymmetry": 0.0, "Vzz_axis": "at 58° to its shortest bond (to Li)", "isotope": "25Mg", "quadrupole_coupling_size_MHz": 0.812, "highest_NQR_line_MHz": 0.244}, "Mg2": {"Vzz_1e21_V_per_m2": 0.22, "asymmetry": 0.27, "Vzz_axis": "at 59° to its shortest bond (to Li)", "isotope": "25Mg", "quadrupole_coupling_size_MHz": 1.07, "highest_NQR_line_MHz": 0.317}, "Mg3": {"Vzz_1e21_V_per_m2": 0.19, "asymmetry": 0.14, "Vzz_axis": "at 65° to its shortest bond (to Li)", "isotope": "25Mg", "quadrupole_coupling_size_MHz": 0.909, "highest_NQR_line_MHz": 0.272}, "Tl": {"Vzz_1e21_V_per_m2": 6.42, "asymmetry": 0.89}}}, "ground_state": {"method": "r²SCAN", "program": "dft", "energy_above_hull_meV_per_atom": 27, "magnetic_order": "none"}, "notes_on_the_results": {"notes": ["At Mg1, a coarser mesh of k-points changes the gradient by 20%.", "At Mg2, a coarser mesh of k-points changes the gradient by 12%.", "At Mg3, a coarser mesh of k-points changes the gradient by 14%.", "At Li1, Li2, Li3, Li4, Li5, Li6 and Tl, a coarser mesh of k-points may change the gradient by up to a quarter, or by 0.04 × 10²¹ V/m² where it is small.", "At Li1 the asymmetry comes out as 0.86, and 7Li's coupling and highest NQR line as 0.021 and 0.012 MHz. Only Vzz is given as a value, and it shows only that the gradient is near zero, since in a metal so small a one may be mostly the k-mesh's noise.", "At Li2 the asymmetry comes out as 0.26, and 7Li's coupling and highest NQR line as 0.011 and 0.006 MHz. Only Vzz is given as a value, and it shows only that the gradient is near zero, since in a metal so small a one may be mostly the k-mesh's noise.", "At Li3 the asymmetry comes out as 0.30, and 7Li's coupling and highest NQR line as 0.033 and 0.017 MHz. Only Vzz is given as a value, and it shows only that the gradient is near zero, since in a metal so small a one may be mostly the k-mesh's noise.", "At Li4 the asymmetry comes out as 0.39, and 7Li's coupling and highest NQR line as 0.027 and 0.014 MHz. Only Vzz is given as a value, and it shows only that the gradient is near zero, since in a metal so small a one may be mostly the k-mesh's noise.", "At Li5 the asymmetry comes out as 0.12, and 7Li's coupling and highest NQR line as 0.026 and 0.013 MHz. Only Vzz is given as a value, and it shows only that the gradient is near zero, since in a metal so small a one may be mostly the k-mesh's noise.", "At Li6 the asymmetry comes out as 0.07, and 7Li's coupling and highest NQR line as 0.037 and 0.019 MHz. Only Vzz is given as a value, and it shows only that the gradient is near zero, since in a metal so small a one may be mostly the k-mesh's noise.", "Where the asymmetry is near 1, Vzz's sign and axis say little."]}, "run_times": {"this_property": ["r²SCAN single point with electric field gradients, 2 runs (20 atoms): 10 s (210 k-points) and 27 s (480 k-points) on 16 vCPUs (Intel Xeon)."]}}